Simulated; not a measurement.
{"formula": "BaAuAl", "space_group": "P4/nmm", "property": "optical response and colour of a metal", "method": {"name": "r²SCAN", "program": "dft", "known_error": "In our tests on 21 metals, its reflectance near 633 nm missed the measured one by 4 percentage points in the median, but by 19 to 28 in copper, TiN and AuAl₂, and in an earlier test by 38 in VN."}, "notes": ["The spectrum is that of independent particles, without local fields or spin–orbit coupling. The free electrons' damping isn't calculated, but taken as 0.1 eV. The transitions between bands are smeared by 0.1 eV, and their lifetimes, which would smooth peaks and dips, are left out.", "A reflectance is a flat surface's at normal incidence, and the colour is that of its mirror reflection in daylight. They and ε are means over polarisations. The film is free-standing and has that mean ε, and the sunlight is AM1.5G. The sphere is far smaller than the wavelength, and a value for a range is a mean over photon energy. The dip is the lowest clear local minimum from 390 to 750 nm, and its place is only rough.", "r²SCAN puts the filled d bands of Au too high, so any transitions from them begin too low, in a true metal by some tenths of an eV.", "The lowest plasmon is taken as the first energy at which ε₁ rises through zero with an ε₂ under 2, or under 5 if that zero is sharp. The strongest peak of energy loss can lie far higher. Over 8 eV ε₁ often grazes zero, so the plasmon can be many eV wide, and another zero could have counted. Its energy hasn't been tested against measurement."], "caution": "The crystal's structure or ground state is in some doubt; see the notes after the results.", "values": {"unscreened_plasma_energy_of_free_electrons_eV": 4.29, "least_unscreened_plasma_energy_over_polarisations_eV": 1.44, "polarisation_of_plasmon_and_onset": "across c", "lowest_plasmon_eV": 8.07, "interband_onset_eV": null, "reflectance_percent": {"450 nm": 59, "550 nm": 57, "633 nm": 55, "650 nm": 55}, "permittivity_at_633_nm": {"ε1": 1.1, "ε2": 19}, "dip_in_reflectance": {"wavelength_nm": 660, "reflectance_percent": 55}, "interband_ε2": {"0.5 eV": 29, "0.75 eV": 22, "1 eV": 22, "1.25 eV": 22, "1.5 eV": 17, "2 eV": 19, "3 eV": 7.5, "5 eV": 4.3}, "colour_CIELAB": {"L*": 80, "a*": -1, "b*": -2, "C*": 2}, "sunlight_absorbed_by_an_opaque_piece_percent": 40, "daylight_through_a_10_nm_film_percent": 25, "width_of_hyperbolic_range_eV": 0.26, "absorption_of_a_small_sphere_in_water_um2_per_um3": {"400 to 700 nm": 22, "700 to 1350 nm": 5.6}, "mean_interband_ε2_from_800_to_2500_nm": 22}, "structure": {"origin_choice": 2, "cell": {"a": 4.487, "c": 8.354}, "sites": [["Ba", "2c", 0.25, 0.25, 0.3271], ["Au", "2c", 0.25, 0.25, 0.8366], ["Al", "2a", 0.75, 0.25, 0]], "relaxed_in": "r²SCAN", "starting_structure": "a calculated one from the Alexandria database"}, "ground_state": {"method": "r²SCAN", "program": "dft", "energy_above_hull_meV_per_atom": 84, "magnetic_order": "none"}, "notes_on_the_results": {"notes": ["The free electrons' plasma energy is 4.29 eV (5.2 across c and 1.4 along c). The plasmon is given for light polarised across c, where the crystal conducts best. With the transitions between bands, the lowest plasmon lies at 8.07 eV, where that polarisation's ε₁ rises through zero and ε₂, with the free electrons' part, is 1.5. By axis, the lowest plasmons are: none under 8 eV across c and 7.90 eV (a zero at 0.23 eV is too damped) along c.", "Up to 8 eV, the mean ε₂ of the transitions between bands has local peaks of 19 at 2.0 eV and 4.7 at 4.7 eV. For light polarised across c, the ε₂ of the transitions between bands is already over 1 at 0.3 eV, the lowest energy that is looked at, so no onset is given. A clear window, in which it stays under 1 just above the plasmon, is looked for only where the plasmon lies under 5 eV.", "At 633 nm, by axis, ε is −4.3 + 14i across c and 12 + 30i along c.", "Between 0.5 and 5 eV, a small sphere of it in water absorbs with its most prominent peak at 4.17 eV, where its cross-section for each volume is 103 μm² per μm³ and ε is −2.1 + 3.8i for the polarisation that absorbs most. The sphere's plasmon needs ε₁ near −3.5 and a small ε₂.", "From 0.57 eV to 0.83 eV the crystal is hyperbolic: ε₁ is negative for one polarisation and positive for another, and in both larger in size than ε₂. The loss matters least at 0.76 eV, where ε is −36 + 30i across c and 19 + 16i along c. Its lower end is set by the positive ε₁, and just beyond it ε is 16 + 17i along c. Its upper end is set by the negative ε₁, and just beyond it ε is −26 + 26i across c.", "The remaining notes are on the crystal's structure and ground state.", "The crystal lies 84 meV per atom above another structure of this formula, one from OQMD in space group P2_13."]}, "run_times": {"this_property": ["r²SCAN single point with independent-particle optics (6 atoms, 384 k-points, 192-point k-mesh for the optics, 91 bands, k·p interpolation between the k-points): 60 s on 4 vCPUs (Intel Xeon)."]}}